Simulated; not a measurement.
{"formula": "La3Pd2Sn3", "space_group": "Cmcm", "property": "relaxed structure and formation energy", "method": {"name": "r²SCAN", "program": "dft", "known_error": "On alloys and other crystals with few anions or none in our tests, it missed measured formation enthalpies by 0.05 eV per atom and volumes by 1.5% on average. Its competing phases and elements may have used any of our builds. Put on one zero, their energies agreed within 0.13 meV per atom in nine of ten, but about one magnetic run in fifty ended in another state."}, "notes": ["A learned potential took the relaxation's first steps, and DFT finished it. No distortion of lower symmetry was looked for, except any that an order of spins or orbitals brings, so the crystal may be unstable against one.", "The values with spin–orbit coupling rest on a further run, with no atom moved. All the others leave it out.", "The hull is built from a list of measured and predicted phases of these elements, in the same method. Most of those were relaxed by a learned potential and then loosely by DFT, which in a few left the potential's cell as it was.", "In our tests the cohesive energies of 22 transition metals missed by 0.4 eV per atom on average, and a compound carries its elements' errors in proportion.", "The states at the Fermi level are averaged over about 0.1 eV.", "A label such as La1 counts that element's sites, in the structure's order.", "The formation energy is relative to double hcp La, fcc Pd (ferromagnetic in r²SCAN, unlike the real metal; the moments lower that metal by about 10 meV per Pd atom) and grey Sn.", "Our list of phases has no other structure of this formula, so none was compared.", "r²SCAN puts grey tin, the reference for Sn, about 0.1 eV per atom too far below white tin, the metal (against the real difference in Mehl et al., arXiv:2010.07168). So a metal's formation energy can be about 0.1 eV too high for each Sn atom, as our fit to measured intermetallics also finds, with a wide scatter. That changes its energy above the hull only where elemental Sn is a competing phase."], "values": {"formation_energy_eV_per_atom": -0.96, "energy_above_hull_meV_per_atom": 9, "cohesive_energy_eV_per_atom": 4.68, "band_gap_eV": 0.0, "states_at_fermi_level_per_eV_per_atom": 0.39, "unenhanced_sommerfeld_coefficient_mJ_per_K2_per_mol_of_atoms": 0.91, "density_g_per_cm3": 7.69, "volume_Å3_per_atom": 26.61, "magnetic_order": "none", "formation_energy_with_spin_orbit_eV_per_atom": -0.961, "band_gap_with_spin_orbit_eV": 0.0, "states_at_fermi_level_with_spin_orbit_per_eV_per_atom": 0.38, "dimensions_of_bonding": 3, "is_polar": false, "nearest_neighbours_Å": {"Pd–Sn": 2.72, "La–Pd": 3.3, "La–Sn": 3.3}, "neighbours": {"La1": "5 Sn (2 at 3.30, 1 at 3.36 and 2 at 3.38 Å), 4 Pd at 3.40 Å and 6 La (2 at 3.84 and 4 at 4.17 Å)", "La2": "4 Pd (1 at 3.30, 2 at 3.34 and 1 at 3.55 Å), 7 Sn at 3.32 to 3.56 Å and 4 La (1 at 3.84, 1 at 4.03 and 2 at 4.17 Å)", "Pd": "4 Sn (2 at 2.72, 1 at 2.82 and 1 at 3.06 Å) and 6 La at 3.30 to 3.55 Å", "Sn1": "2 Pd at 2.82 Å (112° apart) and 7 La (2 at 3.30, 1 at 3.36 and 4 at 3.37 Å)", "Sn2": "3 Pd (2 at 2.72 and 1 at 3.06 Å), 1 Sn at 2.98 Å and 6 La at 3.32 to 3.56 Å"}, "lowest_mixture_of_other_formulas": [{"formula": "LaPdSn", "space_group": "P-62m", "share_of_atoms": 0.75, "formation_energy_eV_per_atom": -0.985, "structure_is_from": "the Materials Project"}, {"formula": "LaSn", "space_group": "Cmcm", "share_of_atoms": 0.25, "formation_energy_eV_per_atom": -0.919, "structure_is_from": "the Materials Project"}], "energy_above_that_mixture_meV_per_atom": 9}, "structure": {"cell": {"a": 4.721, "b": 11.319, "c": 15.935}, "sites": [["La", "4c", 0, 0.1329, 0.25], ["La", "8f", 0, 0.4058, 0.1072], ["Pd", "8f", 0, 0.3027, 0.6033], ["Sn", "4c", 0, 0.8362, 0.25], ["Sn", "8f", 0, 0.1202, 0.038]], "relaxed_in": "r²SCAN", "before_relaxation": {"source": "a calculated one from the Alexandria database", "space_group": "Cmcm", "cell": {"a": 4.725, "b": 11.313, "c": 15.945}, "sites": [["La", "4c", 0, 0.1368, 0.25], ["La", "8f", 0, 0.4098, 0.1083], ["Pd", "8f", 0, 0.2984, 0.6038], ["Sn", "4c", 0, 0.8415, 0.25], ["Sn", "8f", 0, 0.1216, 0.0377]]}}, "notes_on_the_results": {"notes": ["The relaxed crystal is itself among the listed phases, one from Alexandria.", "No lower state came from starting with parallel spins."]}, "run_times": {"relaxation_and_ground_state": ["The learned potential PET-MAD, first guess at the structure, which DFT may not use (16 atoms): 9 s on 4 vCPUs (AMD EPYC).", "r²SCAN single point, 2 runs (16 atoms): 23 s (96 k-points, light settings) and 37 s (24 k-points, spin-polarised) on 4 vCPUs.", "r²SCAN single point, 3 runs (16 atoms): from 11 s (96 k-points, spin-polarised, light settings) to 19 s (288 k-points) on 16 vCPUs, summing to 49 s.", "r²SCAN relaxation (16 atoms, 96 k-points, 6 steps): 26 s on 16 vCPUs (AMD EPYC).", "r²SCAN single point with band energies (16 atoms, 120 k-points, bands at 112 k-points): 27 s on 16 vCPUs (AMD EPYC).", "r²SCAN single point with density of states (16 atoms, 54 k-points, 432-point k-mesh for the density of states): 25 s on 16 vCPUs (AMD EPYC).", "r²SCAN+SOC single point with density of states (16 atoms, 54 k-points, 432-point k-mesh for the density of states): 1.8 min on 16 vCPUs (AMD EPYC).", "Together these used 67 vCPU-minutes."]}}